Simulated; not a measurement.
{"formula": "ScRh4PdGa2", "space_group": "P4/mmm", "property": "plasma frequency and Fermi velocity", "method": {"name": "r²SCAN", "program": "The DFT code and BoltzTraP2 26.3.1", "known_error": "In our tests on 28 metals, its plasma frequencies missed the measured ones by 13% in the median and were mostly too high, most of all in the magnets Fe and FeSn, at 1.7 and 2.6 times the measured."}, "notes": ["BoltzTraP2 interpolated the bands from 1056 irreducible k-points. The sums over the Fermi surface are at 300 K, without spin–orbit coupling. The plasma frequency is Drude's, unscreened. All electrons are taken to have one mean free path λ, which isn't calculated. Correlations that make electrons heavier are left out.", "These are the figures of the magnetic order that is given, and can change much with that order."], "caution": "The crystal's structure or ground state is in some doubt; see the notes after the results.", "structure": {"cell": {"a": 4.352, "c": 6.103}, "sites": [["Sc", "1a", 0, 0, 0], ["Rh", "4i", 0, 0.5, 0.2542], ["Pd", "1d", 0.5, 0.5, 0.5], ["Ga", "1b", 0, 0, 0.5], ["Ga", "1c", 0.5, 0.5, 0]], "relaxed_in": "r²SCAN", "starting_structure": "a calculated one from the Open Quantum Materials Database"}, "values": {"plasma_frequency_eV": 2.85, "rms_fermi_velocity_1e5_m_per_s": 2.45, "resistivity_times_mean_free_path_1e-16_ohm_m2": 18.0, "lowest_plasma_frequency_eV": 2.26, "highest_plasma_frequency_eV": 3.11, "resistivity_times_mean_free_path_along_best_axis_1e-16_ohm_m2": 16.4, "resistivity_times_mean_free_path_along_worst_axis_1e-16_ohm_m2": 22.3, "spin_polarisation_of_current_percent": -7}, "ground_state": {"method": "r²SCAN", "program": "dft", "energy_above_hull_meV_per_atom": 80, "magnetic_order": "ferromagnetic"}, "notes_on_the_results": {"notes": ["The plasma frequency is 3.11 eV in the ab plane and 2.26 along c, with a root mean square of 2.85.", "The resistivity times λ is 16.4 × 10⁻¹⁶ Ω m² in the ab plane and 22.3 along c, with a harmonic mean of 18.0.", "The mean plasma frequency is 1.94 eV for the majority spin and 2.09 eV for the minority spin, which add in squares. In these sums the two spins have 0.12 and 0.63 states per eV and atom, with root-mean-square velocities of 4.14 and 1.96 × 10⁵ m/s. With one relaxation time, the current's spin polarisation is 7%, in favour of the minority spin.", "The remaining notes are on the crystal's structure and ground state.", "DFT often gives a metal weak moments that the real one lacks, so this one's may not be real."]}, "run_times": {"this_property": ["r²SCAN single point with band energies, 8 runs (8 atoms, 768 k-points, spin-polarised): from 11 s (bands at 75 k-points) to 35 s (bands at 320 k-points) on 16 vCPUs, summing to 2.8 min.", "BoltzTraP2, band interpolation and Boltzmann transport, 4 runs (8 atoms, 17 bands): from 9 s (168 irreducible k-points) to 20 s (1,056 irreducible k-points) on 4 vCPUs (AMD EPYC), summing to 50 s.", "Together these used 48 vCPU-minutes."]}}